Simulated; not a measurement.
{"property": "core-level binding energies and their shifts (XPS)", "surface": "Si(100)-(2×1), with one OH and one H on each dimer, and every OH on the same side of the row", "species": "What this step leaves on the surface.", "step": "Later ligand exchange, on Si(100)-(2×1), with one OH and one H on each dimer, and every OH on the same side of the row: first Hf(NEtMe)₄ binds at O–H and loses NEtMe as HNEtMe; and in this step the grafted group loses NEtMe as HNEtMe to another O–H", "equation": "O–H* + O–Hf(NEtMe)₃* → (O)₂Hf(NEtMe)₂* + HNEtMe", "notation": "A star marks what is bound to the surface. The atoms before a grafted atom count the surface's hydrogens that its ligands have taken, and it may be bonded to more. NEtMe is ethylmethylamido.", "molecules": ["Hf(NEtMe)₄, tetrakis(ethylmethylamido)hafnium (TEMAH)", "HNEtMe, ethylmethylamine"], "structure_from": "r²SCAN+rVV10 in our DFT code relaxed it, after a search with a learned potential. In that functional the step's energy is -0.13 eV, where a negative one is downhill. That doesn't show that the step occurs, and the product may have lower forms.", "series": ["Core levels after a step on several surfaces: first Hf(NEtMe)₄ binds at X–H and loses NEtMe as HNEtMe; and in this step the grafted group loses NEtMe as HNEtMe to another X–H, changing the surface", "Core levels after a step on Si(100)-(2×1), with one OH and one H on each dimer, and every OH on the same side of the row: first HfL₄ binds at O–H and loses L as HL; and in this step the grafted group loses L as HL to another O–H, changing the ligand L", "Core levels after a step on Si(100)-(2×1), with one OH and one H on each dimer, and every OH on the same side of the row: Hf(NEtMe)₄ loses one NEtMe after another, the first as it arrives from the gas, changing the number of ligands already lost"], "slab": "The slab was cut from the bulk crystal, with 7 atomic layers and an H-capped back. The lowest 2 layers and their H are held. The best arrangements from annealing with the learned potential PET-MAD-S were at most 0.01 eV lower in DFT. Here its cell has 56 Si, 4 O, 38 H, Hf, 6 C and 2 N in all, on 1.18 nm², which makes 0.85 of the added species per nm². The clean face is metastable, as a rearranged form of a slab of 84 atoms lies about 0.8 eV lower in r²SCAN+rVV10.", "definition": "A binding energy is the energy that takes one electron out of that atom's core shell, with the other electrons relaxed and the nuclei held, as in the main line of an X-ray photoelectron spectrum (XPS). It counts from the clean face's vacuum level, with the substrate's own lines held where they are on the clean face, as spectra are aligned in practice. A measured spectrum counts from the sample's Fermi level, and so lies several eV lower, so it's the distances between the lines here, the substrate's included, that compare with one. A shift is this line less the other, so that a positive one is a higher binding energy. Its initial-state part is the change in the depth of the shell's Kohn–Sham level without a hole, and its final-state part is the rest, which is negative where the hole is better screened. Satellites, multiplets and vibrations are left out.", "method": "Plane-wave PAW DFT in VASP 6.6.1, in r²SCAN, HSE06 and PBEsol, all on that one structure, with a cutoff of 450 eV, real-space projectors, Gaussian smearing of 0.05 eV, a shifted 2×2 mesh, and the Coulomb kernel cut off across the vacuum. The PAW files are Si_GW, O, H, Hf_sv_GW, C and N_GW. Each energy is the difference of two self-consistent total energies, with and without the hole (ΔSCF). The hole is spherical and has no spin, and the rest of the core is frozen. The runs have no spin. The electron leaves the slab. Our own classical correction turns the thin slab, with a hole in every cell, into a thick solid with one hole. It treats the hole as a charge in a layered dielectric (after Komsa and Pasquarello, Phys. Rev. Lett. 110, 095505, 2013), whose permittivity is the slab's own answer to a field in r²SCAN. With a hole the bands' fillings are held, with few or no empty bands, so VASP's warnings of too few bands and of their order are expected. The energy is minimised until a step gains under 3 meV, or for at most 16 steps (twice, if those still gain over 30), in PBEsol from the ground state's orbitals, and then in each other functional from the last one's. That aims at the state which grows out of the ground state, though where the hole pulls an empty level down, electrons can drift into it. HSE06 took one point of that mesh, plus r²SCAN's change from there to the whole mesh. Charges are Bader's, from critic2, and count the hole's own. They're only a rough guide to a shift, since a hole makes its atom's basin swell, and the border between two atoms of one element moves easily. So a species' gain of Bader electrons overstates what the hole draws from the slab, most of all where its atom is bonded to the surface. A bond here is a distance within about 0.4 Å of the sum of two covalent radii.", "scale": "The calculation gives only differences, so each functional is made to match one measured line of each element, which no shift depends on: Hf 4f7/2 at 14.2 eV from the Fermi level in hafnium (as given by the X-Ray Data Booklet), with HSE06 made to match r²SCAN on HfCl4 gas instead; N 1s at 405.52 eV in NH3 gas (as given by Jana and Herbert, 2023); C 1s at 290.84 eV in CH4 gas (as given by Wang and Chong, 2025); O 1s at 539.9 eV in H2O gas (as given by Ozaki et al., 2016); Si 2p3/2 at 107.1 eV in SiH4 gas (our estimate from the 107.3 eV that Ozaki et al., 2016 give for Si 2p, which we take for the doublet's centre). ", "known_errors": "Our lab check was on bare and ended faces of Si, Ge, diamond and SiC, small organic molecules on Si and Ge, and bare III–V faces. r²SCAN missed 31 measured shifts between two lines of one element in one sample by 0.12 eV on average, or 25% of their mean size (HSE06 by 0.12 eV and PBEsol by 0.14 eV), and by 0.6 at most, and had the right sign in 24 of the 25 of 0.2 eV or more. It missed 6 distances between lines of unlike elements by 0.17 eV on average, or 0.06% (HSE06 by 0.16 eV and PBEsol by 0.24 eV), and by 0.3 at most. In a change of those from one species or surface to another it missed by 0.23 eV, or 25% of the changes' mean size. That met our own marks. It had no case like this one, with such a species on this sort of substrate, so these values' errors may be larger. A transition metal's own line in a compound is less sure: r²SCAN missed 6 measured shifts of Ti, Cr, Fe and Co between gases by 0.45 eV on average, or 18% (HSE06 by 0.30 eV). The scale of Hf is set in a metallic crystal, and carries over to other materials less well. On such scales r²SCAN's binding energies of gases were off from measurements by -0.1 to +0.1 eV for Sn, -1.2 to -0.3 eV for Ti, -1.1 to -0.3 eV for Cr, +0.3 to +0.4 eV for Fe and +0.2 to +0.9 eV for Co (at most 0.3%), and no other element was tested. A distance between such a line and another element's has that error too, and shifts between like compounds should be surer. On the molecules by which we chose the PAW files, r²SCAN's shifts differed on average from those of all-electron PySCF, whose whole core relaxes, by 0.04 eV for Hf (2%; 3 molecules; 0.25 eV in the final-state part alone), 0.04 eV for N (1%; 8 molecules; 0.02 eV in the final-state part alone), 0.05 eV for C (1%; 10 molecules; 0.03 eV in the final-state part alone), 0.03 eV for O (2%; 8 molecules; 0.05 eV in the final-state part alone) and 0.18 eV for Si (7%; 6 molecules; 0.11 eV in the final-state part alone). In tests on a few insulators and semiconductors, a line moved by 0.03 eV on average and 0.16 at most with the holes twice as far apart, at the same coverage (21 holes, in PBEsol); by 0.03 eV on average and 0.10 at most with a thicker slab (9 holes, in PBEsol); by 0.01 eV on average and 0.08 at most with a finer k-mesh (15 holes, in PBEsol); by 0.03 eV on average and 0.13 at most with a cutoff of 600 eV and exact projectors (9 holes, in r²SCAN). No shift of a surface species from a free molecule was checked against measurements, and such a one also has the error of the face's vacuum level. The lines are for this coverage, and include the field of the species in the other cells. In three PBEsol tests outside metals, a quarter of the coverage moved a line by 0.14 to 0.37 eV, or 14 to 27% of the species' change to the vacuum level. A line also depends on its structure: bonds 0.02 Å shorter moved one molecule's Hf 4f by 0.22 eV.", "substrate": {"about": "Its own lines are of a hole on one atom near the clean slab's middle, which is only 6 Å under its outermost atoms, moved by their initial-state shifts to the mean of that element's atoms there.", "binding_energy_eV": {"Si 2p3/2": {"r²SCAN": 103.57, "HSE06": 103.68, "PBEsol": 103.71}}, "standard_deviation_of_those_atoms'_levels_in_r²SCAN_eV": {"Si": 0.15}, "electronic_permittivity_in_the_slab's_middle_in_r²SCAN": 11.4, "change_of_the_vacuum_level_from_the_clean_face's_in_r²SCAN_eV": -0.35}, "lines": [{"line": "Hf 4f7/2", "atom": "Hf1", "which_is": "Hf in C6H16HfN2, bonded to 2 N, and to 2 O of the surface", "atoms_like_it_with_itself": 1, "bond_lengths_ang": {"N": [2.01, 2.01], "surface O": [1.97, 1.99]}, "height_over_the_clean_face's_outermost_heavy_atom_ang": 1.1, "doubt": "Its energy was slow to settle, probably as electrons drifted into a level that the hole pulls down. So every functional's value may include some or all of that transfer, and a measured line may be split, or lie higher. ", "binding_energy_eV": {"r²SCAN": 20.25, "HSE06": 20.26, "PBEsol": 19.94}, "shifts": [{"from": "free Hf(NEtMe)4's Hf bonded to 4 N", "eV": {"r²SCAN": 0.12, "HSE06": 0.13, "PBEsol": 0.08}, "initial-state_part_in_r²SCAN_eV": 1.08, "final-state_part_in_r²SCAN_eV": -0.96}], "in_r²SCAN": {"bader_charge_without_and_with_the_hole_e": [2.42, 2.46], "species'_gain_of_bader_electrons_with_the_hole": 0.38, "correction_for_the_hole's_images_already_included_eV": 3.14}}, {"line": "N 1s", "atom": "N2", "which_is": "N in C6H16HfN2, bonded to 2 C and Hf", "atoms_like_it_with_itself": 2, "bond_lengths_ang": {"C": [1.45, 1.46], "Hf": [2.01]}, "height_over_the_clean_face's_outermost_heavy_atom_ang": 2.6, "binding_energy_eV": {"r²SCAN": 402.3, "HSE06": 402.37, "PBEsol": 402.45}, "shifts": [{"from": "free Hf(NEtMe)4's N bonded to 2 C and Hf", "eV": {"r²SCAN": -0.45, "HSE06": -0.44, "PBEsol": -0.49}, "initial-state_part_in_r²SCAN_eV": 0.52, "final-state_part_in_r²SCAN_eV": -0.97}], "in_r²SCAN": {"bader_charge_without_and_with_the_hole_e": [-1.31, -1.2], "species'_gain_of_bader_electrons_with_the_hole": 0.18, "range_of_the_like_atoms'_initial-state_shifts_from_this_one_eV": [0.0, 0.16], "correction_for_the_hole's_images_already_included_eV": 3.31}}, {"line": "C 1s", "atom": "C3", "which_is": "C in C6H16HfN2, bonded to 2 H, N and C", "atoms_like_it_with_itself": 2, "bond_lengths_ang": {"H": [1.1, 1.1], "N": [1.45], "C": [1.52]}, "height_over_the_clean_face's_outermost_heavy_atom_ang": 2.5, "binding_energy_eV": {"r²SCAN": 290.29, "HSE06": 290.34, "PBEsol": 290.28}, "shifts": [{"from": "free Hf(NEtMe)4's C bonded to 2 H, N and C", "eV": {"r²SCAN": -0.53, "HSE06": -0.52, "PBEsol": -0.55}, "initial-state_part_in_r²SCAN_eV": 0.47, "final-state_part_in_r²SCAN_eV": -1.0}], "in_r²SCAN": {"bader_charge_without_and_with_the_hole_e": [0.4, -0.72], "species'_gain_of_bader_electrons_with_the_hole": 0.13, "range_of_the_like_atoms'_initial-state_shifts_from_this_one_eV": [0.0, 0.07], "correction_for_the_hole's_images_already_included_eV": 3.29}}, {"line": "C 1s", "atom": "C4", "which_is": "C in C6H16HfN2, bonded to 3 H and N", "atoms_like_it_with_itself": 2, "bond_lengths_ang": {"H": [1.09, 1.1, 1.1], "N": [1.45]}, "height_over_the_clean_face's_outermost_heavy_atom_ang": 4.1, "binding_energy_eV": {"r²SCAN": 290.31, "HSE06": 290.35, "PBEsol": 290.26}, "shifts": [{"from": "free Hf(NEtMe)4's C bonded to 3 H and N (the mean of 4 such atoms, at 290.79 eV in r²SCAN, which lie from 290.73 to 290.92)", "eV": {"r²SCAN": -0.47, "HSE06": -0.46, "PBEsol": -0.5}, "initial-state_part_in_r²SCAN_eV": 0.28, "final-state_part_in_r²SCAN_eV": -0.75}], "in_r²SCAN": {"bader_charge_without_and_with_the_hole_e": [0.42, -0.75], "species'_gain_of_bader_electrons_with_the_hole": 0.14, "range_of_the_like_atoms'_initial-state_shifts_from_this_one_eV": [0.0, 0.2], "correction_for_the_hole's_images_already_included_eV": 3.55}}, {"line": "C 1s", "atom": "C5", "which_is": "C in C6H16HfN2, bonded to 3 H and C", "atoms_like_it_with_itself": 2, "bond_lengths_ang": {"H": [1.09, 1.09, 1.09], "C": [1.53]}, "height_over_the_clean_face's_outermost_heavy_atom_ang": 2.6, "binding_energy_eV": {"r²SCAN": 289.4, "HSE06": 289.43, "PBEsol": 289.39}, "shifts": [{"from": "free Hf(NEtMe)4's C bonded to 3 H and C", "eV": {"r²SCAN": -0.7, "HSE06": -0.69, "PBEsol": -0.72}, "initial-state_part_in_r²SCAN_eV": 0.34, "final-state_part_in_r²SCAN_eV": -1.04}], "in_r²SCAN": {"bader_charge_without_and_with_the_hole_e": [-0.01, -1.1], "species'_gain_of_bader_electrons_with_the_hole": 0.1, "correction_for_the_hole's_images_already_included_eV": 3.34}}, {"line": "O 1s", "atom": "O6", "which_is": "surface O bonded to Si, and to Hf of the species", "atoms_like_it_with_itself": 2, "bond_lengths_ang": {"Si": [1.64], "species Hf": [1.97]}, "height_over_the_clean_face's_outermost_heavy_atom_ang": 0.0, "binding_energy_eV": {"r²SCAN": 535.1, "HSE06": 535.08, "PBEsol": 535.17}, "in_r²SCAN": {"bader_charge_without_and_with_the_hole_e": [-1.47, -0.87], "range_of_the_like_atoms'_initial-state_shifts_from_this_one_eV": [0.0, 0.06], "correction_for_the_hole's_images_already_included_eV": 2.89}}], "agreement_of_the_functionals": {"shifts_whose_sign_they_agree_on": 4, "shifts_whose_sign_they_disagree_on": 0, "other_shifts_within_0.1_eV_of_zero_in_one_or_more": 1, "their_mean_span": "0.04 eV, or 8% of the shifts' mean size"}, "clean_face's_top_atoms'_binding_energies_in_r²SCAN_eV": ["O bonded to H and Si, 0.0 Å deep: 536.60"], "structure": {"about": "In Å, with z along the outward normal. The atoms with lines are numbered, and the rest of the species and the slab's nearest atoms follow.", "cell_ang": [[10.872, 0.0, 0.0], [0.0, 10.872, 0.0], [0.0, 0.0, 26.0]], "atoms": ["Hf1 0.00 0.00 0.00", "N2 0.88 -0.96 1.53", "C3 -1.07 2.64 1.36", "C4 0.82 -0.75 2.96", "C5 1.31 -3.43 1.53", "O6 1.40 0.85 -1.10", "C 0.33 3.16 1.05", "N -1.26 1.28 0.91", "C -2.55 0.74 1.31", "H 0.52 3.17 -0.02", "H 1.09 2.53 1.52", "H 0.46 4.17 1.42", "H -1.24 2.69 2.45", "H -1.82 3.30 0.90", "H -2.68 -0.28 0.93", "H -3.38 1.34 0.91", "H -2.65 0.71 2.40", "C 1.77 -2.04 1.13", "H 2.00 -4.19 1.17", "H 0.32 -3.64 1.11", "H 1.25 -3.53 2.62", "H 1.88 -2.01 0.03", "H 2.79 -1.85 1.52", "H 1.82 -0.58 3.38", "H 0.38 -1.60 3.50", "H 0.21 0.13 3.18", "Si 1.99 0.65 -2.62", "O -0.91 -1.38 -1.09", "H -4.03 1.34 -1.26", "H -1.36 4.07 -1.26", "H 1.41 -4.12 -1.27", "H 4.12 -1.40 -1.26", "Si 0.26 -0.25 -3.96", "Si 1.02 -3.72 -2.66", "Si -0.66 -1.97 -2.62", "Si 3.74 -1.02 -2.66", "Si 2.93 2.50 -3.78"]}, "run_times": ["the ground state of a slab in VASP, in PBEsol and then r²SCAN, with its answer to a field (107 atoms): 549 s on 16 vCPUs (AMD EPYC).", "the ground state of a slab in VASP, in PBEsol and then r²SCAN and then HSE06 (107 atoms): 1,169 s on 16 vCPUs (AMD EPYC).", "a core hole of a slab in VASP, in PBEsol and then r²SCAN, 6 runs (107 atoms): 248 to 494 s each on 16 vCPUs (AMD EPYC, Intel Xeon).", "a core hole of a slab in VASP, in PBEsol and then r²SCAN and then HSE06, 6 runs (107 atoms): 496 to 783 s each on 16 vCPUs (AMD EPYC, Intel Xeon)."]}